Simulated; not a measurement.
{"formula": "Mn2FeIr", "space_group": "I4/mmm", "property": "altermagnetism and spin splitting", "method": {"name": "r²SCAN", "program": "dft", "known_error": "Its classing of a given order agreed with a second analysis for all 137 antiferromagnets in our tests, so it is as sure as the calculated order and structure."}, "notes": ["The values leave out spin–orbit coupling.", "The remaining notes are on the crystal's structure and ground state.", "r²SCAN puts the magnetic metals Cr, Fe and Co too low in energy beside many of their compounds, so one that has been made can seem unstable, most of all where that element is among its competing phases.", "r²SCAN can give a metal moments that are too large, or that the real one lacks, and can choose the wrong order.", "r²SCAN's large moments on Mn made several metals' volumes over 5% too large in our tests."], "caution": "The crystal's structure or ground state is in some doubt; see the notes after the results.", "values": {"is_altermagnet": false, "largest_spin_moment_within_a_sphere_μB": 3.53}, "structure": {"cell": {"a": 3.748, "c": 7.518}, "sites": [["Mn", "4d", 0, 0.5, 0.25], ["Fe", "2a", 0, 0, 0], ["Ir", "2b", 0, 0, 0.5]], "relaxed_in": "r²SCAN", "starting_structure": "a calculated one from the Alexandria database"}, "ground_state": {"method": "r²SCAN", "program": "dft", "energy_above_hull_meV_per_atom": 82, "magnetic_order": "antiferromagnetic"}, "notes_on_the_results": {"notes": ["In the calculated order, spins are opposed in all of the Mn–Mn pairs at 2.65 Å and in half of the Fe–Mn pairs at 2.65 Å. The real crystal's pattern can be another.", "It isn't an altermagnet, since a translation takes one spin's atoms to the other's, which makes the two spins' bands the same at every k-point. None of the orders that were searched is one.", "The remaining notes are on the crystal's structure and ground state.", "In its magnetic order, a distortion strains the crystal by up to 0.9% and shifts atoms by up to 0.01 Å, which is averaged out in the structure that is given."]}}